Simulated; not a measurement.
{"formula": "NbIr2Te6", "space_group": "C2/m", "property": "optical response and colour of a metal", "method": {"name": "r²SCAN+rVV10", "program": "dft", "known_error": "In our tests on 21 metals, its reflectance near 633 nm missed the measured one by 4 percentage points in the median, but by 19 to 28 in copper, TiN and AuAl₂, and in an earlier test by 38 in VN."}, "notes": ["The spectrum is that of independent particles, without local fields or spin–orbit coupling. The free electrons' damping isn't calculated, but taken as 0.1 eV. The transitions between bands are smeared by 0.1 eV, and their lifetimes, which would smooth peaks and dips, are left out.", "A reflectance is a flat surface's at normal incidence, and the colour is that of its mirror reflection in daylight. They and ε are means over polarisations. The film is free-standing and has that mean ε, and the sunlight is AM1.5G. The sphere is far smaller than the wavelength, and a value for a range is a mean over photon energy.", "The lowest plasmon is taken as the first energy at which ε₁ rises through zero with an ε₂ under 2, or under 5 if that zero is sharp. The strongest peak of energy loss can lie far higher. Over 8 eV ε₁ often grazes zero, so the plasmon can be many eV wide, and another zero could have counted. Its energy hasn't been tested against measurement."], "values": {"unscreened_plasma_energy_of_free_electrons_eV": 2.84, "least_unscreened_plasma_energy_over_polarisations_eV": 2.09, "polarisation_of_plasmon_and_onset": "in the direction in which the crystal conducts best", "lowest_plasmon_eV": 19.15, "interband_onset_eV": null, "reflectance_percent": {"450 nm": 45, "550 nm": 44, "633 nm": 45, "650 nm": 45}, "permittivity_at_633_nm": {"ε1": 6.2, "ε2": 15}, "interband_ε2": {"0.5 eV": 45, "0.75 eV": 28, "1 eV": 20, "1.25 eV": 17, "1.5 eV": 16, "2 eV": 15, "3 eV": 14, "5 eV": 8.2}, "colour_CIELAB": {"L*": 72, "a*": 1, "b*": -1, "C*": 2}, "sunlight_absorbed_by_an_opaque_piece_percent": 52, "daylight_through_a_10_nm_film_percent": 30, "width_of_hyperbolic_range_eV": 0.0, "absorption_of_a_small_sphere_in_water_um2_per_um3": {"400 to 700 nm": 13, "700 to 1350 nm": 6.3}, "mean_interband_ε2_from_800_to_2500_nm": 23}, "structure": {"cell": {"a": 20.224, "b": 3.921, "c": 5.754, "beta": 90.75}, "sites": [["Ir", "4i", 0.3367, 0, 0.4783], ["Nb", "2a", 0, 0, 0], ["Te", "4i", 0.1201, 0, 0.7896], ["Te", "4i", 0.2165, 0, 0.2746], ["Te", "4i", 0.4518, 0, 0.6984]], "relaxed_in": "r²SCAN+rVV10", "starting_structure": "a calculated one from the Open Quantum Materials Database"}, "ground_state": {"method": "r²SCAN+rVV10", "program": "dft", "energy_above_hull_meV_per_atom": 88, "magnetic_order": "none"}, "notes_on_the_results": {"notes": ["The free electrons' plasma energy is 2.84 eV (3.8 at 11° from a, 2.3 along b and 2.1 at 11° from c). The plasmon is given for light polarised in the direction in which the crystal conducts best. That polarisation's ε₁ first rises through zero at 1.61 eV, but with an ε₂ of 15 that is too damped to count as a plasmon. The lowest zero that is sharp, or has little loss, is the plasmon at 19.15 eV.", "For light polarised in the direction in which the crystal conducts best, the ε₂ of the transitions between bands is already over 1 at 0.3 eV, the lowest energy that is looked at, so no onset is given. A clear window, in which it stays under 1 just above the plasmon, is looked for only where the plasmon lies under 5 eV.", "At 633 nm, by axis, ε is 1.8 + 13i at 11° from a, 6.2 + 21i at 11° from c and 11 + 12i along b. Depending on the polarisation, the reflectance runs from 40 to 51%, a contrast of 11 points.", "The absorption of a small sphere of it in water has no strong, clear peak between 0.5 and 5 eV, but rises to 55 μm² per μm³ by 5 eV. The sphere's plasmon needs ε₁ near −3.5 and a small ε₂.", "From 4.16 eV to 6.01 eV, ε₁ is negative for one polarisation and positive for another, and that is the widest of several such stretches. But to count as hyperbolic it has to be larger in size than ε₂ in both, and no such range is 0.05 eV wide. Within that stretch it comes nearest at 4.52 eV, where ε is −2.0 + 10i nearly perpendicular to the bc plane and 1.5 + 9.4i along b."]}, "run_times": {"this_property": ["r²SCAN+rVV10 single point with independent-particle optics (9 atoms, 288 k-points, 144-point k-mesh for the optics, 151 bands, k·p interpolation between the k-points): 50 s on 16 vCPUs (AMD EPYC)."]}}